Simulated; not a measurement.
{"formula": "YFeF6", "space_group": "C2/m", "property": "magnetic ground state among collinear orders", "method": {"name": "r²SCAN+U+rVV10 (U = 2.5 eV on Fe)", "program": "dft", "known_error": "On oxides and halides with a U in our tests, it told rightly whether a magnet has a net moment or is an antiferromagnet in 158 of 184, missed measured ordered moments by 0.3 μB on average, and gave an order to 10 of 11 that really have none. Its competing phases and elements may have used any of our builds. Put on one zero, their energies agreed within 0.13 meV per atom in nine of ten, but about one magnetic run in fifty ended in another state."}, "notes": ["The moments are spins alone, and a site's is that within a sphere whose radius is about 0.4 of its atom's shortest bond.", "A label such as F1 counts that element's sites, in the structure's order.", "In our tests on five chlorides and bromides, the gap in r²SCAN with a U was up to 1.5 eV too narrow. We have tested no fluoride, whose gap may be several eV too narrow."], "caution": "Some of these results are doubtful; see the notes after them.", "structure": {"cell": {"a": 5.307, "b": 7.851, "c": 5.104, "beta": 101.34}, "sites": [["Y", "2a", 0, 0, 0], ["Fe", "2d", 0, 0.5, 0.5], ["F", "4i", 0.2269, 0, 0.6941], ["F", "8j", 0.195, 0.3395, 0.7552]], "relaxed_in": "r²SCAN+U+rVV10 (U = 2.5 eV on Fe)", "starting_structure": "a calculated one from the Alexandria database"}, "values": {"magnetic_order": "antiferromagnetic", "kind_of_order_is_decided_in_this_method": true, "net_moment_μB_per_formula_unit": 0.0, "site_moments_μB": {"Fe": [4.08, -4.08], "F1": [0.08, -0.08], "F2": [0.09, -0.09]}, "list_of_orders": [{"order": "the ground state's order (spins opposed in none of the Fe–Fe pairs at 4.74 Å and all at 5.10 Å)", "energy_meV_per_magnetic_atom": -1.7}, {"order": "spins opposed in half of the Fe–Fe pairs at 4.74 Å and none at 5.10 Å", "energy_meV_per_magnetic_atom": -1.2}, {"order": "spins opposed in all of the Fe–Fe pairs at 4.74 Å and all at 5.10 Å", "energy_meV_per_magnetic_atom": -0.9}, {"order": "spins opposed in all of the Fe–Fe pairs at 4.74 Å and none at 5.10 Å", "energy_meV_per_magnetic_atom": -0.9}, {"order": "parallel spins", "energy_meV_per_magnetic_atom": 0}]}, "ground_state": {"method": "r²SCAN+U+rVV10", "program": "dft", "energy_above_hull_meV_per_atom": 133}, "notes_on_the_results": {"notes": ["By their coarse meshes of k-points, the list's energies can be several meV off.", "Another structure of this formula, one from Alexandria in space group Fm-3m, lies 39 meV per atom below the crystal.", "Spins are parallel out to 4.74 Å, and opposed in all of the Fe–Fe pairs at 5.10 Å and in none at 5.31 Å. The spins form alternating (001) layers, 5.0 Å apart.", "This is the lowest state found from 12 collinear starts. The list's distances and energies, per Fe, are from rougher runs with fewer k-points, on the structure relaxed from parallel spins. With the full k-points, and relaxed only where that promised a gain, this state lies 1.7 meV per Fe below parallel spins. Relaxing this order promised next to no gain, so its structure is the one to which the parallel start relaxed. The list leaves out further states, from −0.6 up."]}}